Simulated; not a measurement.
{"material": "amorphous SiO₂/largely crystalline HfO₂ with an oxide layer of 50% Ge and 50% V, at 3.6×10¹⁴ cations/cm²", "family": "thinner and thicker dipole layers between amorphous silica and largely crystalline hafnia", "design": {"dopant": "V", "codopant": "Ge", "share": 50, "cations": 4}, "added_cations_1e14_per_cm2": {"Ge": 1.81, "V": 1.81}, "method": "Learned potentials made this structure. NEP89 quenched the two films, and PET-MAD relaxed them, and then, with every mass set to 25 u, melted the middle of the stack at 5000 K, held it at 3200 K for 4.5 ps, cooled it to 1400 K in 9 ps and then to 100 K, and relaxed it. r²SCAN at 500 eV (PAW, Γ point, dipole correction) then relaxed it for up to 12 steps, towards 0.12 eV/Å. Atoms tagged 0 stayed where the potentials put them, and those tagged 2 moved as one body. The undoped stacks' and crystalline oxides' values were calculated beforehand in the DFT code, with the same PAW files. A threshold shift is the vacuum step of a blank, which is the same stack with a layer of HfO₂, less this stack's. The blank's layer has as many cations as this one. What HSE06 adds to the blank is taken from a blank with eight. No cell was tested for whether bonds still join the silica to the hafnia.", "check_against_measurements": "At this dose the method failed its check. With La, Al and Y, mean shifts from the blank were 0.165 V off, where predicting no shift gives 0.166, though the three came out in the measured order. From the stack with no layer, which wasn't the check's zero, they were 0.05 V off. The measured values were interpolated or scaled from other doses, and the other elements and quantities are unchecked at this one. No measured shift was compared for Ge. No measured shift was compared for V.", "limits": "There is no silicon channel, gate metal or fixed charge, and the layer was put at the interface by hand. The potentials have no explicit long-range electrostatics. PET-MAD's energies favour large dipoles more than r²SCAN's do, so it probably exaggerates differences between layers. The slab's free faces can set its gap. The melt's height is fixed by an assumed volume for each oxide, which the added thickness mostly repeats.", "note": "This is one small glass. Its step scatters from glass to glass by 0.6 to 1.2 V, depending on the layer, so only the mean of many is a prediction. A state's shares are as the DFT code divides it among the atoms, and another division would give other shares.", "zero_of_the_shifts": "The blank only adds HfO₂ to HfO₂, which should shift nothing, yet its vacuum step lies 0.21 ± 0.05 V from that of the stack with no layer, for an unknown cause. So the zero of these shifts is unsure by about that much, and those from the blank were mostly more negative than the measured ones. This layer's mean shift is negative from the blank and positive from the stack with no layer, so the calculation doesn't show which way it moves a threshold.", "threshold_shift_of_all_cells_V": {"mean": -0.14, "standard_error": 0.072, "cells": 121, "mean_from_the_stack_with_no_layer": 0.063}, "r2SCAN": {"vacuum_step_hafnia_less_silica_eV": -0.323, "slab_gap_eV": 1.848, "highest_filled_state_shares": {"O": 0.96, "Si": 0.0, "Hf": 0.04, "V": 0.0, "Ge": 0.0}, "lowest_empty_state_shares": {"O": 0.29, "Si": 0.0, "Hf": 0.02, "V": 0.68, "Ge": 0.02}, "threshold_shift_V": -0.594, "largest_force_left_eV_per_angstrom": 2.339, "dopants": {"Ge": {"effective_coordination_number": 3.89, "oxygen_bond_angstrom": 1.746, "share_of_its_oxygens_on_Si": 0.38, "share_of_its_oxygens_on_Hf": 0.38}, "V": {"effective_coordination_number": 3.96, "oxygen_bond_angstrom": 1.714, "share_of_its_oxygens_on_Si": 0.0, "share_of_its_oxygens_on_Hf": 0.75}}, "Si_O_Si_bridges": 44, "oxygens_on_one_Si": 8, "O_O_bonds": 0}, "structure_from_the_learned_potentials": {"cell_angstrom": [10.5, 10.5, 28.0], "elements": "O Si O O O O O O Si Si O O O Si O O O Si O O Si O O O Si Si O Si Si Si Si O O O O O O Si Si O Si O Si O O O O O Si Si O O O Si O O O Si O O Si O Si O O Si Si O O O O O Hf O O O Hf O O O O O O O O O Hf O Hf O O O O O O O Hf O O O O O Hf O Hf O O O Hf O Hf Hf Hf O O O Hf O Hf Hf O O O Hf Hf O Hf O Hf O O Hf O O O Hf O Hf Hf Hf O Hf O O O V O O O Ge V O O O O Ge O", "tags": "1100001100011111010100011011000110001000100101011100010010010101011010002121112222112222121221221112211112122222121211112112212221221111121221111111111111111", "positions_angstrom": [[1.178, 4.865, 11.495], [0.72, 1.233, 9.23], [7.84, 9.416, 5.665], [8.157, 5.403, 7.455], [1.144, 0.239, 5.912], [3.814, 4.537, 5.653], [6.654, 0.782, 9.707], [5.618, 9.757, 12.688], [5.002, 1.686, 6.188], [2.759, 5.348, 6.615], [5.724, 2.92, 5.442], [5.73, 4.687, 14.763], [6.3, 8.767, 10.307], [3.018, 10.241, 10.574], [2.907, 1.9, 14.265], [3.51, 0.833, 11.616], [7.448, 3.324, 8.963], [0.006, 3.901, 10.865], [1.737, 1.59, 8.034], [4.157, 10.096, 9.439], [8.158, 5.497, 5.827], [0.932, 2.723, 5.714], [3.029, 6.828, 6.034], [9.457, 4.727, 9.899], [9.383, 9.387, 11.707], [9.995, 9.21, 8.718], [9.743, 8.749, 10.251], [2.165, 5.433, 12.681], [6.322, 9.556, 6.232], [4.019, 7.942, 6.65], [8.679, 4.283, 8.505], [5.193, 5.738, 10.033], [0.091, 9.064, 12.749], [1.177, 5.092, 6.514], [6.14, 9.698, 7.849], [0.122, 8.522, 5.669], [4.617, 2.607, 16.491], [4.744, 5.787, 8.512], [5.435, 4.437, 5.896], [9.903, 0.354, 8.767], [6.424, 8.615, 11.917], [5.652, 0.36, 5.571], [0.051, 3.935, 6.292], [2.764, 8.761, 11.268], [9.838, 3.474, 7.687], [5.497, 2.805, 10.513], [8.956, 8.503, 7.705], [1.532, 0.188, 10.151], [9.021, 1.867, 12.583], [6.233, 2.246, 9.145], [4.578, 7.365, 8.086], [5.369, 8.294, 5.818], [9.338, 4.465, 5.338], [6.094, 3.041, 12.029], [8.583, 6.984, 5.427], [2.973, 9.179, 6.559], [0.504, 2.611, 10.039], [1.333, 9.26, 6.516], [5.412, 1.902, 7.733], [3.745, 5.374, 12.243], [9.041, 8.372, 6.083], [2.438, 0.063, 16.359], [1.845, 1.586, 6.415], [8.604, 5.009, 14.975], [5.596, 4.886, 7.459], [5.229, 5.769, 11.653], [5.78, 9.951, 9.36], [3.397, 1.702, 6.005], [9.691, 1.535, 14.099], [3.217, 5.222, 8.198], [0.969, 8.95, 8.073], [6.674, 5.241, 5.198], [6.424, 7.722, 22.376], [2.42, 9.864, 13.82], [10.38, 5.984, 22.749], [0.905, 5.636, 16.706], [4.327, 0.621, 13.38], [9.048, 2.43, 19.211], [2.322, 9.48, 22.797], [5.127, 9.471, 22.746], [2.64, 4.224, 20.973], [10.421, 4.235, 20.786], [4.41, 0.394, 17.979], [6.814, 5.134, 17.218], [2.322, 5.974, 22.79], [7.896, 0.725, 20.985], [6.422, 0.723, 22.373], [7.568, 9.476, 22.802], [8.274, 4.113, 18.467], [10.427, 0.726, 20.789], [8.103, 0.677, 17.364], [10.372, 2.487, 22.74], [2.646, 0.725, 20.981], [1.504, 2.706, 16.114], [5.177, 7.716, 20.788], [7.899, 7.729, 20.992], [2.632, 6.451, 17.446], [6.512, 2.888, 18.318], [7.275, 1.834, 15.406], [5.17, 4.221, 20.78], [2.316, 2.479, 22.791], [3.604, 7.659, 16.291], [1.317, 0.874, 14.954], [9.37, 9.461, 19.143], [2.806, 1.729, 17.605], [10.429, 7.741, 20.797], [2.063, 4.546, 14.064], [7.893, 4.231, 20.98], [3.76, 5.974, 21.263], [7.563, 2.476, 22.791], [9.011, 5.979, 21.276], [1.173, 4.228, 22.369], [3.887, 3.658, 14.871], [5.176, 0.718, 20.785], [1.402, 7.797, 18.247], [5.125, 5.967, 22.741], [4.218, 9.484, 16.523], [6.294, 4.642, 12.113], [10.025, 7.641, 18.633], [0.186, 4.254, 15.684], [5.121, 2.474, 22.738], [9.275, 0.526, 11.702], [3.636, 4.8, 16.588], [1.178, 7.729, 22.379], [1.173, 0.728, 22.374], [3.846, 5.836, 18.956], [3.762, 9.475, 21.268], [7.568, 5.972, 22.8], [9.006, 2.48, 21.266], [5.059, 0.211, 15.269], [10.378, 9.487, 22.76], [3.757, 2.475, 21.262], [3.667, 2.847, 19.015], [6.242, 9.28, 17.098], [1.782, 6.946, 13.128], [6.114, 1.269, 17.129], [9.413, 3.596, 16.976], [6.418, 4.224, 22.368], [9.945, 0.785, 18.578], [9.015, 9.48, 21.28], [2.647, 7.727, 20.984], [4.832, 4.204, 18.218], [1.314, 1.22, 18.631], [9.047, 5.894, 19.09], [7.454, 2.233, 12.419], [8.603, 0.808, 15.637], [5.773, 7.159, 12.246], [6.827, 7.197, 15.266], [8.944, 7.856, 16.954], [7.541, 8.5, 16.222], [7.053, 5.464, 15.493], [10.306, 0.611, 16.378], [9.806, 3.228, 12.178], [5.038, 2.585, 13.2], [8.023, 8.697, 12.249], [1.788, 8.631, 12.708], [8.122, 9.764, 15.057]]}, "structure_after_r2SCAN": {"cell_angstrom": [10.5, 10.5, 28.0], "elements": "O Si O O O O O O Si Si O O O Si O O O Si O O Si O O O Si Si O Si Si Si Si O O O O O O Si Si O Si O Si O O O O O Si Si O O O Si O O O Si O O Si O Si O O Si Si O O O O O Hf O O O Hf O O O O O O O O O Hf O Hf O O O O O O O Hf O O O O O Hf O Hf O O O Hf O Hf Hf Hf O O O Hf O Hf Hf O O O Hf Hf O Hf O Hf O O Hf O O O Hf O Hf Hf Hf O Hf O O O V O O O Ge V O O O O Ge O", "tags": "1100001100011111010100011011000110001000100101011100010010010101011010002121112222112222121221221112211112122222121211112112212221221111121221111111111111111", "positions_angstrom": [[1.227, 4.742, 11.315], [0.724, 1.219, 9.207], [7.84, 9.416, 5.665], [8.157, 5.403, 7.455], [1.144, 0.239, 5.912], [3.814, 4.537, 5.653], [6.625, 0.787, 9.721], [5.773, 9.726, 12.698], [5.002, 1.686, 6.188], [2.759, 5.348, 6.615], [5.724, 2.92, 5.442], [4.929, 3.704, 15.026], [6.413, 8.789, 10.311], [2.927, 9.972, 10.503], [2.354, 1.322, 14.206], [3.31, 0.337, 11.774], [7.448, 3.324, 8.963], [-0.039, 3.913, 10.756], [1.737, 1.59, 8.034], [4.168, 9.971, 9.472], [8.158, 5.497, 5.827], [0.932, 2.723, 5.714], [3.029, 6.828, 6.034], [9.496, 4.826, 9.805], [9.414, 9.492, 11.712], [9.995, 9.21, 8.718], [9.804, 8.801, 10.286], [2.144, 5.359, 12.512], [6.322, 9.556, 6.232], [4.019, 7.942, 6.65], [8.679, 4.283, 8.505], [5.266, 5.72, 10.025], [0.251, 9.408, 12.782], [1.177, 5.092, 6.514], [6.14, 9.698, 7.849], [0.122, 8.522, 5.669], [3.46, 1.816, 16.796], [4.744, 5.787, 8.512], [5.435, 4.437, 5.896], [9.903, 0.354, 8.767], [6.558, 8.559, 11.908], [5.652, 0.36, 5.571], [0.051, 3.935, 6.292], [2.482, 8.431, 10.959], [9.838, 3.474, 7.687], [5.379, 2.832, 10.426], [8.956, 8.503, 7.705], [1.531, 0.148, 10.069], [8.832, 2.023, 12.484], [6.218, 2.247, 9.141], [4.578, 7.365, 8.086], [5.369, 8.294, 5.818], [9.338, 4.465, 5.338], [5.782, 2.931, 12.027], [8.583, 6.984, 5.427], [2.973, 9.179, 6.559], [0.446, 2.573, 10.018], [1.333, 9.26, 6.516], [5.412, 1.902, 7.733], [3.587, 5.75, 12.032], [9.041, 8.372, 6.083], [1.31, -0.642, 15.929], [1.845, 1.586, 6.415], [7.819, 4.1, 14.958], [5.596, 4.886, 7.459], [5.138, 5.808, 11.655], [5.795, 9.923, 9.375], [3.397, 1.702, 6.005], [9.548, 1.832, 13.964], [3.217, 5.222, 8.198], [0.969, 8.95, 8.073], [6.674, 5.241, 5.198], [4.978, 6.803, 22.566], [2.862, 8.977, 13.728], [8.935, 5.065, 22.939], [-0.027, 4.861, 16.182], [4.226, 0.264, 13.437], [7.778, 1.469, 19.364], [0.877, 8.561, 22.986], [3.682, 8.552, 22.935], [1.195, 3.306, 21.162], [8.976, 3.317, 20.976], [3.214, -0.512, 17.788], [6.186, 4.428, 17.202], [0.877, 5.055, 22.98], [6.451, -0.193, 21.175], [4.977, -0.196, 22.562], [6.123, 8.557, 22.992], [7.105, 3.256, 18.702], [8.982, -0.192, 20.979], [6.964, -0.372, 17.622], [8.927, 1.568, 22.93], [1.201, -0.194, 21.171], [0.653, 2.007, 16.134], [3.732, 6.798, 20.977], [6.454, 6.811, 21.181], [1.402, 5.603, 17.502], [5.305, 2.281, 18.56], [6.529, 1.182, 15.684], [3.724, 3.303, 20.97], [0.871, 1.56, 22.981], [2.341, 7.03, 16.577], [0.559, 0.602, 14.624], [7.998, 8.557, 19.375], [1.634, 0.703, 17.566], [8.984, 6.822, 20.986], [2.236, 4.335, 13.745], [6.448, 3.312, 21.169], [2.315, 5.055, 21.453], [6.118, 1.557, 22.981], [7.566, 5.061, 21.465], [-0.273, 3.309, 22.559], [3.036, 3.08, 15.091], [3.73, -0.201, 20.974], [-0.003, 6.655, 18.397], [3.68, 5.048, 22.931], [3.143, 8.734, 16.083], [5.832, 4.517, 12.343], [8.65, 6.736, 18.825], [-1.038, 3.253, 15.809], [3.676, 1.556, 22.928], [9.138, 0.617, 11.685], [2.71, 4.104, 16.844], [-0.267, 6.811, 22.569], [-0.272, -0.19, 22.564], [2.382, 4.893, 19.203], [2.317, 8.556, 21.458], [6.123, 5.054, 22.99], [7.561, 1.561, 21.456], [4.352, -0.215, 15.39], [8.933, 8.569, 22.95], [2.312, 1.557, 21.451], [2.201, 1.833, 19.186], [5.027, 8.309, 16.889], [1.397, 6.725, 12.913], [4.96, 0.546, 17.368], [8.522, 2.964, 17.422], [4.973, 3.305, 22.558], [8.761, -0.192, 18.916], [7.57, 8.561, 21.47], [1.202, 6.808, 21.174], [3.429, 3.251, 18.612], [0.116, -0.013, 18.539], [7.664, 5.05, 19.359], [7.231, 2.284, 12.439], [7.525, -0.113, 16.012], [5.906, 7.098, 12.214], [5.94, 6.269, 15.128], [7.702, 7.01, 17.113], [6.43, 7.654, 16.134], [6.28, 4.603, 15.532], [9.233, 0.17, 16.059], [9.552, 3.382, 11.975], [4.712, 2.198, 12.99], [8.147, 8.648, 12.267], [1.744, 8.316, 12.533], [7.145, 8.91, 15.121]]}, "run_times": ["melt and quench of 2 cells with the learned potential PET-MAD, 64 runs (157 atoms): 1,964 to 4,456 s each on 4 vCPUs (AMD EPYC, Intel Xeon).", "r²SCAN relaxation, 128 runs (157 atoms): 90 to 927 s each on 16 vCPUs (AMD EPYC, Intel Xeon).", "HSE06 single point, 4 runs (157 atoms): 409 to 701 s each on 16 vCPUs (AMD EPYC)."]}